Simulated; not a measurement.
{"formula": "PtN2", "space_group": "Pa-3", "property": "refractive index and optical absorption", "method": {"name": "r²SCAN by independent particles, moved to HSE06's gap, without excitons, local fields, phonons or spin–orbit coupling", "program": "dft", "known_error": "In our tests on 54 crystals with direct gaps over 1.2 eV, it missed the refractive index measured below the gap by 3% on average, while Abbe numbers were about a quarter too high, and absorption near the edge was often only half the measured."}, "notes": ["The onsets share the error of HSE06's gap. In our tests on nine compounds of Pd, Pt or Ir without moments, none an oxide, fluoride or chloride, HSE06 missed the measured gap by 0.3 eV on average, either way.", "The remaining notes are on the crystal's structure and ground state.", "The gap in r²SCAN is typically 20 to 30% too narrow, by our tests."], "caution": "Some of these results are doubtful; see the notes after them.", "values": {"refractive_index_at_long_wavelengths": 3.87, "electronic_permittivity": 15.0, "refractive_index_at_589_nm": 4.52, "abbe_number": null, "onset_of_direct_absorption_at_1_per_μm_eV": 2.73, "onset_above_band_gap_eV": 0.28, "onset_of_direct_absorption_at_10_per_μm_eV": 2.73, "direct_absorption_at_589_nm_per_μm": 0, "efficiency_of_an_ideal_solar_cell_0.5_μm_thick_by_direct_absorption_percent": 7.3}, "structure": {"cell": {"a": 4.82}, "sites": [["Pt", "4a", 0, 0, 0], ["N", "8c", 0.4152, 0.4152, 0.4152]], "relaxed_in": "r²SCAN", "starting_structure": "a calculated one from the Open Quantum Materials Database"}, "ground_state": {"method": "r²SCAN", "program": "dft", "energy_above_hull_meV_per_atom": 359, "magnetic_order": "none"}, "notes_on_the_results": {"notes": ["Every transition is moved up by 0.79 eV, which makes the least direct gap 2.73 eV, as in HSE06. The band gap in HSE06 is 2.45 eV, and without phonons nothing is absorbed between the two.", "The transition across r²SCAN's least direct gap, at M, is allowed: its Kane energy 2|p|²/m is 5.21 eV, as a mean over polarisations. Several states lie at each end, and the Kane energy is summed over those at one end.", "Up to 10 eV, the mean ε₂, smoothed, has peaks of 39 at 3.5 eV and 2.9 at 9.3 eV.", "The index rises by 0.8846 from 656 to 486 nm, for an Abbe number of 4.0, which doesn't count, since the crystal absorbs at or near those wavelengths.", "Sunlight (AM1.5G) offers 6.8 mA/cm² above the band gap of 2.45 eV, of which a film 500 nm thick on a mirror, with no reflection at its front, absorbs 3.7 by direct transitions. With only the radiative loss of a perfect absorber with that gap, a film's efficiency would be 7.3%.", "The remaining notes are on the crystal's structure and ground state.", "Learned potentials relaxed some other structures of this formula and put them higher, and DFT didn't calculate them, so one may still be lower."]}, "run_times": {"this_property": ["HSE06 single point with band energies (12 atoms, 5×5×5 k-mesh, bands at 2 k-points): 59 s on 16 vCPUs (Intel Xeon).", "r²SCAN single point with independent-particle optics, 2 runs (12 atoms, 128 k-points): 9 s (1 k-point for the optics, 37 empty bands) and 54 s (49 empty bands) on 4 vCPUs (AMD EPYC).", "Together these used 20 vCPU-minutes."]}}